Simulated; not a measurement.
{"formula": "La4Bi2S9", "space_group": "Pnma", "property": "effective masses", "method": {"name": "r²SCAN+rVV10 without spin–orbit coupling or phonons, as the bare bands' conductivity masses, averaged over each edge's carriers at 300 K", "program": "The DFT code and BoltzTraP2 26.3.1", "known_error": "In our tests against HSE06 with spin–orbit coupling, r²SCAN's mean masses were 8% off for the electrons of 12 semiconductors and 13% off for the holes of nine, which were mostly too light."}, "notes": ["A carrier's mass is the harmonic mean over directions.", "The distance to the next band is the least at one k-point, among the states within 0.1 eV of the edge.", "Spin–orbit coupling on its heavy atoms can change the masses markedly."], "caution": "The crystal's structure or ground state is in some doubt; see the notes after the results.", "values": {"electron_mass_mₑ": 0.78, "electron_masses_by_direction_mₑ": {"along b": 0.52, "along c": 0.89, "along a": 1.3}, "electron_density_of_states_mass_mₑ": 0.78, "effective_density_of_conduction_states_at_300_K_per_cm3": 1.7e+19, "conduction_bottom_at": "Γ", "distance_to_the_next_conduction_band_eV": 0.0, "hole_mass_mₑ": 1.1, "hole_masses_by_direction_mₑ": {"along c": 0.67, "along a": 0.97, "along b": 4.4}, "hole_density_of_states_mass_mₑ": 1.5, "effective_density_of_valence_states_at_300_K_per_cm3": 4.5e+19, "valence_top_at": "Γ", "distance_to_the_next_valence_band_eV": 0.0}, "structure": {"cell": {"a": 28.467, "b": 4.025, "c": 12.907}, "sites": [["La", "4c", 0.0509, 0.25, 0.2444], ["La", "4c", 0.1866, 0.25, 0.1124], ["La", "4c", 0.3075, 0.25, 0.9319], ["La", "4c", 0.3206, 0.25, 0.2674], ["Bi", "4c", 0.0606, 0.25, 0.5742], ["Bi", "4c", 0.4344, 0.25, 0.4445], ["S", "4c", 0.1341, 0.25, 0.9013], ["S", "4c", 0.1453, 0.25, 0.322], ["S", "4c", 0.1574, 0.25, 0.598], ["S", "4c", 0.2558, 0.25, 0.7358], ["S", "4c", 0.2687, 0.25, 0.469], ["S", "4c", 0.3881, 0.25, 0.6286], ["S", "4c", 0.4396, 0.25, 0.2115], ["S", "4c", 0.4602, 0.25, 0.9049], ["S", "4c", 0.4987, 0.25, 0.6119]], "relaxed_in": "r²SCAN+rVV10", "starting_structure": "a calculated one from the Materials Project"}, "ground_state": {"method": "r²SCAN+rVV10", "program": "dft", "energy_above_hull_meV_per_atom": 13, "magnetic_order": "none"}, "notes_on_the_results": {"notes": ["The remaining notes are on the crystal's structure and ground state.", "Spin–orbit coupling narrows the gap in r²SCAN+rVV10 little, if at all. In our tests on such compounds of Pb, Bi or Po, that gap was typically 20 to 30% narrower than HSE06's, which may itself be too wide."]}, "run_times": {"this_property": ["r²SCAN+rVV10 single point with band energies, 7 runs (60 atoms, 10 k-points): from 26 s (bands at 1 k-point) to 9.7 min (bands at 320 k-points) on 16 vCPUs (AMD EPYC), summing to 31 min.", "BoltzTraP2, band interpolation and Boltzmann transport (60 atoms, 13 bands, 266 irreducible k-points): 5 s on 4 vCPUs (Intel Xeon).", "Together these used 8.3 vCPU-hours."]}}